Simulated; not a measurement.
{"series": "The resistivity of foreign atoms on the Si site of CaSi", "what_changes": "the foreign element", "about": "These values are gathered from the members' own records, and the series may have further members that aren't given here. A pair of members is compared in the methods that have both. The methods disagree on it if two put it in opposite orders, each by more than any stated margin, and it's otherwise too close to tell if one is within that margin. Signs are counted likewise. A percentage is null where the mean size is within the margin. Agreement between methods doesn't show that they're right.", "quantities": [{"quantity": "the added resistivity in the dilute limit, in µΩ·cm per at.%, as a mean over directions", "methods_and_checks": ["The cold residual resistivity of a lone relaxed defect, by plane-wave PAW DFT, with no spin–orbit coupling. This method passed its lab check on elemental metals. The main method differed from the measured residual resistivities of 67 solutes and vacancies, in 12 elemental metals, by 30% on average, where our limit for passing is 35%. The 6 vacancies were off by a factor of 1.6 on average (5 too high), and the 12 solutes in cobalt by a factor of 1.6 on average (11 too low). The worst was a magnetic solute, too low by a factor of 4.9 in r²SCAN, but within a quarter in three other functionals. The main method differed from 6 less certain values, among them Ru's only two, by a factor of 2.3 on average. We found no measurement for Rh, Ir or a compound."], "members": [{"member": "C", "r²SCAN": 14.0, "PBEsol": 11.4, "RPBE": 13.0, "LAK": 17.7}, {"member": "N off the middle of the Si site", "note": "In r²SCAN it lies 0.2 eV above two separate defects, N between the sites and a vacancy on the Si site, so it's probably only metastable against parting into those.", "r²SCAN": 52.2, "PBEsol": 44.4, "RPBE": 47.1, "LAK": 60.6}, {"member": "O bound to a vacancy on the Si site", "note": "A host atom has moved 0.85 Å from its site, so the name says only how the defect began, and the method is less reliable for it. Another form lies within 0.04 eV, and may be the real one.", "r²SCAN": 68.1, "PBEsol": 56.2, "RPBE": 59.2, "LAK": 84.1}, {"member": "Cl bound to a vacancy on the Si site", "r²SCAN": 47.1, "PBEsol": 39.4, "RPBE": 41.4, "LAK": 56.6}], "agreement": {"margin": 0.1, "all methods": {"on_each_member's_sign": {"agree": 4, "disagree": 0}, "on_each_pair's_order": {"agree": 6, "disagree": 0}}, "PBEsol against r²SCAN": {"on_each_member's_sign": {"agree": 4, "disagree": 0}, "on_each_pair's_order": {"agree": 6, "disagree": 0}, "mean_difference": -7.5, "mean_absolute_difference_as_percent_of_the_mean_size": 16.5, "mean_absolute_difference_in_changes_between_members_as_percent_of_their_mean_size": 16.7}, "RPBE against r²SCAN": {"on_each_member's_sign": {"agree": 4, "disagree": 0}, "on_each_pair's_order": {"agree": 6, "disagree": 0}, "mean_difference": -5.17, "mean_absolute_difference_as_percent_of_the_mean_size": 11.4, "mean_absolute_difference_in_changes_between_members_as_percent_of_their_mean_size": 14.5}, "LAK against r²SCAN": {"on_each_member's_sign": {"agree": 4, "disagree": 0}, "on_each_pair's_order": {"agree": 6, "disagree": 0}, "mean_difference": 9.4, "mean_absolute_difference_as_percent_of_the_mean_size": 20.7, "mean_absolute_difference_in_changes_between_members_as_percent_of_their_mean_size": 22.7}}}]}